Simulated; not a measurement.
{"formula": "CsSrScBr6", "space_group": "P-31c", "property": "Bader charges", "method": {"name": "r²SCAN+rVV10, with Bader's analysis of the density", "program": "our DFT code", "known_error": "In our tests on over 100 crystals, our DFT code's and VASP's mean charges of an element differed by 0.01 e in the median, and by about 0.3 e at most, in perchlorates, where our DFT code's match a calculation with all the electrons."}, "notes": ["A Bader charge is not an oxidation state: in a salt it's usually smaller, and in an alloy it also counts how the atoms share the space.", "Our own script averages the atoms' charges, and gives any maximum of the density on a bond between two like atoms of a non-metal or metalloid to those atoms.", "The remaining notes are on the crystal's structure and ground state.", "The gap of a halide in r²SCAN+rVV10 is typically 25 to 35% too narrow, by our tests."], "structure": {"cell": {"a": 7.49, "c": 14.992}, "sites": [["Cs", "2b", 0, 0, 0], ["Sr", "2c", "1/3", "2/3", 0.25], ["Sc", "2d", "2/3", "1/3", 0.25], ["Br", "12i", 0.037, 0.3922, 0.6447]], "relaxed_in": "r²SCAN+rVV10", "starting_structure": "a calculated one from the Alexandria database"}, "values": {"mean_charges_e": {"Cs": 0.87, "Sr": 1.59, "Sc": 1.94, "Br": -0.73}, "mean_basin_volumes_Å3": {"Cs": 40.3, "Sr": 19.7, "Sc": 10.4, "Br": 43.3}}, "ground_state": {"method": "r²SCAN+rVV10", "program": "our DFT code", "energy_above_hull_meV_per_atom": 70, "magnetic_order": "none"}, "notes_on_the_results": {"notes": ["The basins leave out 9% of the cell, where the density is under 0.001 electrons per bohr³."]}, "run_times": {"this_property": ["Our DFT code, r²SCAN+rVV10 single point with Bader charges (18 atoms, 75 k-points): 7 s on 16 vCPUs (AMD EPYC)."]}}